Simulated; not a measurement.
{"property": "binding of a point defect to a dislocation", "host": "GaN", "host_structure": "wurtzite", "dislocation": "perfect basal screw dislocation", "burgers_vector": "1/3⟨11-20⟩, 3.18 Å long", "line": "⟨11-20⟩", "form": "shuffle set, in the middle of a six-membered ring (rings as seen along the line)", "defect": "Zn in place of Ga", "series": ["Substitutes for Ga, and its vacancy, at the perfect basal screw dislocation (shuffle set) in GaN, by defect", "Zn in place of Ga at the dislocations of GaN, by dislocation"], "definition": "The defect's energy in the perfect crystal less that at its best place found at the core, each over the same cell without it, so that a positive value means attraction. The defect is defined by the atoms added and removed, and may take any shape. The main value has the Fermi level at the middle of each method's own gap, and on each side the charge that HSE06 makes stable there, among those found. The cores' own bands keep their filling.", "cell": "A periodic cell of 576 atoms, 12.7 Å long along the line, has two straight dislocations of opposite sign. Each lies 16 Å from the nearest other, and the cell was strained to cancel its mean stress, except along the line. They were begun undissociated, and the cell is too small for widely split partials. One dislocation takes the defect.", "method": "Plane-wave PAW DFT in our DFT code, at 0 K, with no vibrations or spin–orbit coupling. Every run has a cutoff of 330 eV (the middle of its fade, and below the program's default for many elements) and Gaussian smearing of 0.01 eV. r²SCAN relaxed the structures, at its own lattice. The values in HSE06 and a dielectric-dependent r²SCAN hybrid (18.4% exact exchange, which is 1/ε∞ in r²SCAN) are single points on those. Each supercell's energy follows our DFT code's search for lower electronic states, magnetic ones included. The reference is a perfect supercell of 576 atoms with the same length along the line. Forces are under 0.02 eV/Å, at the k-point (¼, ¼, ¼). Charged cells have Kumagai and Oba's correction, with r²SCAN's static permittivity (a mean of 9.9), and the two cells are aligned by the potential at the atoms farthest from the cores. A charge counts only where our own test finds its carriers bound to the defect, and not spread through the cell or along a core. A carrier that only a hybrid's own relaxation would trap is missed.", "search": "At the core the learned potential PET-MAD made 57 relaxations, from unlike sites and from random leaps. At each charge of the main search another learned potential relaxed 34 starts. DFT relaxed 9 structures: the lowest of those and some sites picked for their strain or bonding, and at other charges its own lowest and some with a bond opened. The perfect crystal was searched likewise, with 9 in DFT. At the charge 0 HSE06 prefers a state at the core whose place or spin is like the crystal's, and which lies 0.12 eV above r²SCAN's best in r²SCAN, so every method takes that one.", "known_errors": "This kind of calculation missed its small check against measurements. In Si, r²SCAN binds neutral O 44% and neutral B 90% more strongly than measured, and neutral Au 53% more weakly, though measurements average over sites. A weaker check of sites, mostly against images of nitride alloys, passed with 9 of 10: in eight cases in GaN, AlN and diamond (four from one experiment) r²SCAN puts the solute on the observed side of the core, as its size alone would, and in GaN it picks the dislocation that gathers more Al, but not the one that gathers more Mg. Binding energies in other hosts, and the charge levels, are unchecked. In 15 repeats, a cell with 1.8 times the atoms changed r²SCAN's binding by 0.025 eV (3%) on average, and by up to 0.08 eV (20%) for a charged dopant in GaAs. In 5, a longer line changed it by 0.016 eV (1%) on average. In 29 random cases, two searches from different seeds, one twice as wide and neither with exchanges of atoms, gave main values within 0.05 eV in 25. For a vacancy and an interstitial in SiC they differed by 0.6 and 0.7 eV (19 and 66%). In 6 cases the energy at some charge differed by over 0.1 eV, so the other charges and the levels are less sure. On 67 bindings in 14 semiconductors, r²SCAN in VASP differed by 0.024 eV (2%) on average, and at most by 0.18 eV (43%), for Cu in InP. That leaves out five in which VASP ended in another spin state, and those in which it gave no value. In 58 tests of r²SCAN, PBEsol and RPBE on small cells, these settings gave forces within 0.5% of those at 600 eV with the default cores.", "charge": {"at_the_core": -1, "in_the_perfect_crystal": -1}, "binding_energy_eV": {"r²SCAN": 0.51, "HSE06": 0.52, "dielectric-dependent r²SCAN hybrid": 0.54}, "agreement": "All find attraction. They span 0.03 eV, or 6% of their mean size.", "by_charge": {"+3": {"r²SCAN at the core": "not calculated", "r²SCAN in the perfect crystal": "leaves holes in a band"}, "+2": {"r²SCAN at the core": "not calculated", "r²SCAN in the perfect crystal": "leaves holes in a band"}, "+1": {"r²SCAN at the core": "leaves holes in a band", "r²SCAN in the perfect crystal": "4 N at 2.00–2.02 Å, 0.0 μB, and metastable, as freeing carriers to a band gains 0.06 eV"}, "0": {"r²SCAN at the core": "4 N at 1.98–2.30 Å, 1.0 μB", "r²SCAN in the perfect crystal": "4 N at 2.00–2.03 Å, 1.0 μB", "binding_eV": {"r²SCAN": 0.71, "HSE06": 1.01}}, "−1": {"r²SCAN at the core": "4 N at 2.04–2.16 Å, 0.0 μB", "r²SCAN in the perfect crystal": "4 N at 2.02 Å, 0.0 μB", "binding_eV": {"r²SCAN": 0.51, "HSE06": 0.52}}}, "charge_levels": {"about": "Transitions between the charges that count, in eV above the perfect crystal's valence edge, so with no shallow, hydrogen-like ones. HSE06 has only the charges that r²SCAN makes stable in or near its gap, at the core or in the crystal. The core's are given only within the window in which the clean core stays neutral, as judged by the clean array's bands and by opening a bond to trap two carriers, with like trials of one. Here it's narrowed by a deeper trap, which separate runs found by relaxing a guest's charged form without the guest.", "r²SCAN": {"crystal's_gap": 2.37, "in_the_perfect_crystal": {"0/−1": 0.18}, "window": [0.16, 2.15], "at_the_core": {"0/−1": 0.38}, "binding_eV_with_the_Fermi_level_at_the_window's_ends": [0.71, 0.51]}, "HSE06": {"crystal's_gap": 3.21, "in_the_perfect_crystal": {"0/−1": 0.26}, "window": [0.24, 2.98], "at_the_core": {"0/−1": 0.76}, "binding_eV_with_the_Fermi_level_at_the_window's_ends": [1.01, 0.52]}}, "by_place": {"about": "r²SCAN's binding at each unlike place that it relaxed, with the charge −1 there and in the perfect crystal.", "columns": ["x from the core's middle (Å)", "y", "the clean site's volume (% over the crystal's)", "nearest atoms", "binding (eV)"], "rows": [[1.0, -0.8, 2.1, "4 N at 2.04–2.16 Å", 0.51], [-0.8, 1.8, 2.1, "4 N at 1.99–2.18 Å", 0.44], [-1.8, -0.8, 0.2, "4 N at 1.98–2.23 Å", 0.4], [2.0, 1.8, -0.8, "4 N at 2.01–2.09 Å", 0.31], [7.5, -8.6, 0.0, "4 N at 2.02 Å", 0.0, "between the dislocations"]]}, "structures_in_r²SCAN": {"about": "Of the main states. Atoms are given in Å from the guest, with z along the line, and at the core y normal to (0001). The crystal's nearest neighbours are 1.95 Å apart. A Löwdin charge depends on its basis, and suits only a comparison of the two places.", "clean_core": {"period_ang": 3.18, "in_6.37_ang_of_line": {"rings_of_3_4_5_or_7_atoms": {}, "atoms_without_their_four_usual_neighbours": {}}, "shortest_and_longest_bonds_ang": {"Ga–N": [1.9, 2.14]}, "least_and_greatest_bond_angle_deg": [91, 130]}, "at_the_core": {"ang_from_the_core's_middle": 1.3, "clean_site's_Voronoi_volume_percent_over_the_crystal's": 2.1, "clean_site's_neighbours": {"N": 4}, "electron's_potential_energy_at_the_clean_site_over_the_far_atoms'_eV": -0.34, "nearest_atoms": "4 N at 2.04–2.16 Å", "ang_off_its_site": 0.01, "host_atoms_that_moved_over_0.3_bonds": 0, "Lowdin_charge_e": 1.49, "moment_added_to_the_cell_muB": 0.0, "charge_correction_eV": 0.09, "atoms": ["Zn 0.00 0.00 0.00", "N 1.02 -0.64 1.65", "N 0.99 -0.68 -1.66", "N -1.84 -0.64 -0.89", "N -0.06 2.01 0.80", "Ga -2.77 0.03 0.61", "Ga 0.90 2.56 -0.82", "N -1.77 -0.63 2.37", "Ga 0.96 -2.55 1.43", "Ga 2.76 -0.01 -1.40", "N -0.06 1.93 -2.44", "Ga -0.02 -0.01 -3.17", "Ga 0.01 0.01 3.17", "Ga -1.82 -2.55 -0.62", "N 0.00 -3.22 -0.21", "Ga 0.96 -2.58 -1.77", "Ga 2.79 0.00 1.80", "N -2.85 1.94 -0.06", "Ga -1.83 2.60 1.41"]}, "in_the_perfect_crystal": {"nearest_atoms": "4 N at 2.02 Å", "ang_off_its_site": 0.01, "host_atoms_that_moved_over_0.3_bonds": 0, "Lowdin_charge_e": 1.5, "moment_added_to_the_cell_muB": 0.0, "charge_correction_eV": 0.1, "atoms": ["Zn 0.00 0.00 0.00", "N -0.95 -0.67 1.65", "N -0.95 -0.67 -1.65", "N 1.91 -0.67 0.00", "N 0.00 2.02 0.00", "Ga 1.82 2.58 0.00", "Ga -0.91 2.58 1.58", "Ga -0.91 2.58 -1.58", "Ga 1.84 -2.58 0.00", "Ga -0.92 -2.58 1.59", "Ga -0.92 -2.58 -1.59", "Ga -0.01 -0.01 3.17", "Ga -0.01 -0.01 -3.17", "Ga 2.75 -0.01 1.58", "Ga 2.75 -0.01 -1.58", "Ga -2.74 -0.01 1.59", "Ga -2.74 -0.01 -1.59", "N 0.00 -3.24 0.00"]}}, "run_times": ["r²SCAN relaxation of the host alone in the dipole's cell, with a search for lower electronic states, in our DFT code (576 atoms): 417 s on 32 vCPUs (AMD EPYC).", "a search of a defect's sites and shapes, with the learned potential PET-MAD, 2 runs (576 atoms): 221 to 262 s each on 16 vCPUs (AMD EPYC, Intel Xeon).", "r²SCAN relaxation of the defect in the dipole's cell, with a search for lower electronic states, in our DFT code, 9 runs (576 atoms): 29 to 266 s each on one H100.", "relaxations with a learned potential, and not DFT, 8 runs (576 atoms): 5 to 8 s each on one shared H100.", "HSE06 single point of the defect in the dipole's cell, with a search for lower electronic states, in our DFT code, 4 runs (576 atoms): 62 to 81 s each on one H100.", "HSE06 single point of the host alone in the dipole's cell, with a search for lower electronic states, in our DFT code (576 atoms): 57 s on one H200.", "r²SCAN relaxation of carriers that the clean core traps, in the dipole's cell, with a search for lower electronic states, in our DFT code, 4 runs (576 atoms): 450 to 2,179 s each on 32 vCPUs (AMD EPYC, Intel Xeon).", "dielectric-dependent r²SCAN hybrid single point of the defect in the dipole's cell, with a search for lower electronic states, in our DFT code (576 atoms): 78 s on one H100.", "dielectric-dependent r²SCAN hybrid single point of the host alone in the dipole's cell, with a search for lower electronic states, in our DFT code (576 atoms): 71 s on one H200.", "r²SCAN relaxation of the host alone in the perfect supercell, with a search for lower electronic states, in our DFT code (576 atoms): 513 s on 32 vCPUs (AMD EPYC).", "r²SCAN relaxation of the defect in the perfect supercell, with a search for lower electronic states, in our DFT code, 9 runs (576 atoms): 31 to 139 s each on one H100.", "HSE06 single point of the defect in the perfect supercell, with a search for lower electronic states, in our DFT code, 3 runs (576 atoms): 61 to 415 s each on one H100.", "HSE06 single point of the host alone in the perfect supercell, with a search for lower electronic states, in our DFT code (576 atoms): 57 s on one H200.", "dielectric-dependent r²SCAN hybrid single point of the defect in the perfect supercell, with a search for lower electronic states, in our DFT code (576 atoms): 77 s on one H100.", "dielectric-dependent r²SCAN hybrid single point of the host alone in the perfect supercell, with a search for lower electronic states, in our DFT code (576 atoms): 70 s on one H200."]}